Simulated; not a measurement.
{"formula": "Rb2HgPdCl6", "space_group": "I4/mmm", "property": "Bader charges", "method": {"name": "r²SCAN+rVV10, with Bader's analysis of the density", "program": "our DFT code", "known_error": "In our tests on over 100 crystals, our DFT code's and VASP's mean charges of an element differed by 0.01 e in the median, and by about 0.3 e at most, in perchlorates, where our DFT code's match a calculation with all the electrons."}, "notes": ["Sites are numbered by element in the order of the structure's list, and are given only where an element's atoms differ by 0.05 e or more.", "A Bader charge is not an oxidation state: in a salt it's usually smaller, and in an alloy it also counts how the atoms share the space.", "Our own script averages the atoms' charges, and gives any maximum of the density on a bond between two like atoms of a non-metal or metalloid to those atoms.", "The values leave out spin–orbit coupling."], "caution": "The crystal's structure or ground state is in some doubt; see the notes after the results.", "structure": {"cell": {"a": 7.3, "c": 10.451}, "sites": [["Rb", "4d", 0, 0.5, 0.25], ["Hg", "2a", 0, 0, 0], ["Pd", "2b", 0, 0, 0.5], ["Cl", "4e", 0, 0, 0.2266], ["Cl", "8h", 0.2752, 0.2752, 0]], "relaxed_in": "r²SCAN+rVV10", "starting_structure": "a calculated one, made by putting other elements into a structure from the Materials Project or the Crystallography Open Database and relaxing it with the learned potential PET-OMat"}, "values": {"mean_charges_e": {"Rb": 0.9, "Hg": 0.86, "Pd": 0.72, "Cl": -0.56}, "charges_of_unlike_sites_e": {"Cl1": -0.53, "Cl2": -0.58}, "mean_basin_volumes_Å3": {"Rb": 30.0, "Hg": 20.2, "Pd": 15.7, "Cl": 30.4}}, "ground_state": {"method": "r²SCAN+rVV10", "program": "our DFT code", "energy_above_hull_meV_per_atom": 21, "magnetic_order": "none"}, "notes_on_the_results": {"notes": ["The remaining notes are on the crystal's structure and ground state.", "In our tests on compounds of Rh, Ir, Pd, Pt or Au with oxygen or a halogen, so narrow a gap in r²SCAN+rVV10 was typically 45 to 65% narrower than HSE06's, which may itself be too wide."]}, "run_times": {"this_property": ["Our DFT code, r²SCAN+rVV10 single point with Bader charges (10 atoms, 5×5×5 k-mesh): 19 s on 4 vCPUs (Intel Xeon)."]}}